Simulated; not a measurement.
{"formula": "CsScUSe5", "space_group": "Cmcm", "property": "surface energy and band edges", "of": {"face": "(0 1 0)", "termination": "2 Se, with Cs at 0.89 Å beneath it as cut"}, "method": {"name": "r²SCAN+rVV10 on a slab", "program": "dft", "known_error": "Magnets with a gap are untested, and on ten faces of other crystals ionisation energies were on average 0.8 eV too low in r²SCAN and 0.4 eV off in HSE06, and up to 1.7 and 1.1 too low."}, "notes": ["The slab was started in the crystal's magnetic order, and no other was tried at the face.", "Its f electrons can settle in other orbitals than the crystal's, which isn't checked directly. In our tests that moved a metal's surface energy by about 0.1 J/m², and made an oxide's far too high.", "The moments are sizes, for each element's outermost atoms, however deep those lie. Each is within a sphere whose radius is about 0.4 of its atom's shortest bond, so a change in that bond at the face changes the value by that alone.", "The cut breaks 18.7 Cs–Se (3.76 Å) bonds per nm², for the two new faces together.", "The slab's atoms weren't shaken in DFT, so any distortion that orders the orbitals at the face may have been missed. In our tests with a U on six faces whose ions have a choice of orbitals, shaking lowered two surface energies, by 12 and 23%.", "The slab is bare and stoichiometric. A learned potential (PET-OMat) chose its cut and starting positions, from which r²SCAN+rVV10 relaxed it, with its middle held. A reconstruction may have been missed.", "The remaining notes are on the crystal's structure and ground state.", "A partly filled 5f shell has several states in r²SCAN, and a calculation can end in one that is up to 0.1 eV per atom above the lowest, with another gap and another ranking of the magnetic orders.", "The ground state's moments on uranium are the spins alone, without the orbital moments that spin–orbit coupling brings. The real moments on uranium, and their order, may be quite different, or they may vanish.", "r²SCAN puts the filled 5f levels of uranium too high and the empty ones too low, so the real gap may be much wider than r²SCAN's.", "r²SCAN+rVV10 can choose the wrong magnetic order, or give one to a crystal that really has none."], "structure": {"cell": {"a": 4.016, "b": 21.453, "c": 10.66}, "sites": [["Cs", "4c", 0, 0.1605, 0.25], ["Sc", "4a", 0, 0, 0], ["U", "4c", 0, 0.382, 0.25], ["Se", "4c", 0, 0.9794, 0.25], ["Se", "8f", 0, 0.2018, 0.6391], ["Se", "8f", 0, 0.4152, 0.5162]], "relaxed_in": "r²SCAN+rVV10", "starting_structure": "a calculated one from the Materials Project", "slab": {"atoms": 64, "thickness_A": 21.5, "surface_cell": {"a": 8.03, "b": 10.66, "gamma": 90.0}}}, "values": {"surface_energy_J_per_m2": 0.28, "ionisation_energy_eV": 4.38, "electron_affinity_eV": 3.64, "gap_at_face_eV": 0.74, "tensile_surface_stress_averaged_over_directions_N_per_m": 0.1, "outer_atoms_move_out_from_slab_middle_A": {"Se": -0.02}, "moment_within_spheres_of_topmost_atoms_μB": {"U": 1.98}, "their_moment_within_spheres_in_the_crystal_μB": {"U": 1.97}}, "ground_state": {"method": "r²SCAN+rVV10", "program": "dft", "energy_above_hull_meV_per_atom": 0, "magnetic_order": "antiferromagnetic"}, "notes_on_the_results": {"notes": ["A calculation of the band edges in HSE06 failed.", "The values leave out spin–orbit coupling, which takes the crystal's gap from 0.74 to 0.68 eV, and can move both band edges."]}, "run_times": {"this_property": ["The learned potential PET-OMat, first guess at the structure, which DFT may not use (32 atoms): 7 s on 4 vCPUs (AMD EPYC).", "The learned potential PET-OMat, screening and relaxations of candidate slabs, 5 runs: from 9 s (at most 96 atoms) to 4.6 min (at most 140 atoms, 4 faces) on 16 vCPUs (AMD EPYC), summing to 16 min.", "r²SCAN+rVV10 relaxation in a fixed cell, 2 runs (9 k-points, spin-polarised, cell with vacuum, 5 steps): 2.0 min (64 atoms) and 2.8 min (32 atoms) on 16 vCPUs.", "r²SCAN+rVV10 single point, 6 runs (spin-polarised): from 66 s (32 atoms, 4 k-points, cell with vacuum) to 5.1 min (64 atoms, 12 k-points, cell with vacuum) on 16 vCPUs (Intel Xeon), summing to 16 min.", "r²SCAN+rVV10 single point, 2 runs (spin-polarised, cell with vacuum): 96 min (160 atoms, 8 k-points) and 2.5 h (192 atoms, 4 k-points) on 32 vCPUs (Intel Xeon).", "r²SCAN+rVV10 single point with band energies, 3 runs (spin-polarised): from 94 s (32 atoms, 12 k-points, bands at 1 k-point) to 6.2 min (64 atoms, 12 k-points, bands at 14 k-points, cell with vacuum) on 16 vCPUs (Intel Xeon), summing to 11 min.", "HSE06 single point with band energies, 2 runs (32 atoms, 6 k-points, bands at 2 k-points, spin-polarised): 12 to 21 min each on 32 vCPUs (Intel Xeon).", "PBEsol+U single point, 2 runs (32 atoms, 4 k-points, spin-polarised): 46 to 71 s each on 4 vCPUs (AMD EPYC).", "PBEsol+U search for the lowest filling of the orbitals (32 atoms, 4 k-points, spin-polarised, light settings): 3.7 min on 16 vCPUs (AMD EPYC).", "HSE06 single point, with its SCF unconverged, 2 runs (32 atoms, 4 k-points, spin-polarised, cell with vacuum): 13 to 22 min each on 16 vCPUs (Intel Xeon).", "r²SCAN+rVV10 single point, out of memory, 2 runs (spin-polarised, cell with vacuum): 15 s (160 atoms, 21 k-points) and 32 s (192 atoms, 14 k-points) on 16 vCPUs.", "Together these used 171 vCPU-hours.", "These runs were for 3 cuts of its faces together."]}}